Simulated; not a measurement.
{"formula": "SrRh2Zn", "space_group": "R-3m", "property": "electric field gradients and quadrupole couplings", "method": {"name": "r²SCAN", "program": "dft", "known_error": "In our tests on 74 crystals, 83 quadrupole couplings of various elements lay typically 10% from the measured ones, and within 25% four times in five, though small ones can be far off."}, "notes": ["The gradients are for atoms at rest. Vzz is the tensor's principal value of largest size. A coupling is the size of eQVzz/h, for the isotope's tabulated quadrupole moment Q (Stone, IAEA, INDC(NDS)-0833, 2021)."], "caution": "Some of these results are doubtful; see the notes after them.", "values": {"sites": {"Sr": {"Vzz_1e21_V_per_m2": -9.86, "asymmetry": 0.0, "isotope": "87Sr", "quadrupole_coupling_size_MHz": 72.7, "highest_NQR_line_MHz": 12.1}, "Rh": {"Vzz_1e21_V_per_m2": -1.22, "asymmetry": 0.0}, "Zn": {"Vzz_1e21_V_per_m2": 9.68, "asymmetry": 0.0, "Vzz_axis": "along c", "isotope": "67Zn", "quadrupole_coupling_size_MHz": 28.6, "highest_NQR_line_MHz": 8.57}}}, "structure": {"cell": {"a": 4.404, "c": 15.841}, "sites": [["Sr", "3a", 0, 0, 0], ["Rh", "6c", 0, 0, 0.1799], ["Zn", "3b", 0, 0, 0.5]], "relaxed_in": "r²SCAN", "starting_structure": "a calculated one from the Alexandria database"}, "ground_state": {"method": "r²SCAN", "program": "dft", "energy_above_hull_meV_per_atom": 47, "magnetic_order": "none"}, "notes_on_the_results": {"notes": ["At Sr and Rh, a coarser mesh of k-points may change the gradient by up to a quarter, or by 0.04 × 10²¹ V/m² where it is small."]}, "run_times": {"this_property": ["r²SCAN single point with electric field gradients, 2 runs (4 atoms): 9 s (5,324 k-points) and 11 s (12,800 k-points) on 16 vCPUs (AMD EPYC)."]}}